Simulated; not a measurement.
{"property": "formation energy and charge levels of a defect in a 2D semiconductor or insulator", "host": "monolayer MoSe₂ (2H)", "formula": "MoSe2", "defect": "an adatom of Sb", "symbol": "Sb_ad", "series": ["Adatoms on monolayer MoSe₂, with what is put in changing", "Monolayers with Sb as an adatom, with the host changing"], "method": "Plane-wave PAW DFT in our DFT code, on a free-standing monolayer that repeats only in its plane, with no symmetry and no vibrations. r²SCAN+rVV10 made 99 rough relaxations in a cell of 48 sites at one k-point, from different sites, remade bonds, random moves and net spins, and from the lowest neutral shapes among 120 relaxations in the learned potential PET-MAD and in another. r²SCAN+rVV10 relaxed the lowest few at each charge in the main cell of 108 sites at Γ, and HSE06, which has no dispersion here, relaxed the lowest few of those, and each charge's shape at the next. r²SCAN+rVV10 also tried HSE06's lowest. rev-vdW-DF2 relaxed only r²SCAN+rVV10's lowest, or failing that HSE06's. Each of these three functionals has its own lattice, which is held. Forces were brought under 0.025 eV/Å. The charges from −2 to +2 were tried. The screened hybrid is a single point on HSE06's structure. It is r²SCAN with a share of exact exchange that follows the sheet's calculated screening, from 6% at short range to 100% at long range. Spin–orbit coupling is only in the values that name it, which are single points with any moment along the normal. Each listed charge's lowest state in the main cell was tested by our DFT code's search for lower electronic states. A charged cell is corrected to a lone defect by our own form of the dielectric-slab correction (after Komsa and others, Phys. Rev. X 4, 031044), with r²SCAN+rVV10's static polarisabilities and the far atoms' potentials.", "lab_check_and_known_error": "This kind missed its lab check for levels, sites and ionisation energies, and passed it for the type of doping. The levels were measured by tunnelling in Mo and W dichalcogenides on substrates, while these sheets are free, and are themselves uncertain by 0.1 to 0.35 eV. With spin–orbit shifts added, HSE06's one-electron levels missed 21 measured depths by 0.30 eV on average (14% of the gap, against a mark of 10%), mostly by being shallower, and ordered 87% of clearly different pairs rightly. Its charge transition levels missed 12 by 0.29 eV (15%), the screened hybrid's by 0.27 (14%), and both ordered only 55% rightly. HSE06 had the measured type of doping in 24 of 26 cases, and the site, shape or spin in 10 of 14, some of them measured on thicker crystals, and two hosts' ionisation energies missed by 3% on average. Before doubtful measurements were set aside those were 25 of 29, 10 of 15 and, for three hosts, 6%. No formation energy was checked against a measurement. In r²SCAN+rVV10, and mostly in Mo and W dichalcogenides, a cell about twice as large moved formation energies and levels by 0.02 eV on average (under 1% of the mean energy or gap), though a shallow carrier's can move by 0.2. In that functional VASP repeated 49 formation energies to 0.02 eV on average (0.7% of their mean size), and 99 levels to under 0.01 eV (0.3% of the gap). In 59 cases from across this kind, a search with three times the starts found an HSE06 state that was over 0.1 eV lower (4% of a typical gap) at 10 of 195 charges, by up to 0.85 eV, though at none in a Mo or W dichalcogenide.", "definitions": "A defect counts as named while its guests stay near their sites and no other atom leaves its own by most of a bond. Other defects of the same atoms, such as swaps, weren't searched in full. Charge transition levels are thermodynamic, between the lowest shapes and spins found at each charge, and include the weakly screened energy of charging a sheet in vacuum. Of the band gaps, only the screened hybrid's and G₀W₀'s have that energy too, so a level just beyond another method's edge (a negative depth) can be inside a free sheet's gap. The screened hybrid's depths can be a few tenths of an eV too large, as its gap is mostly wider than G₀W₀'s and lacks spin–orbit coupling. A substrate or a dielectric would narrow the gap, and make donors and acceptors shallower. A carrier spreads over the cell if its mean weight on the outer half of the atoms is over 60% of that on all. A charge that is only such a carrier isn't counted, and a method that doesn't hold a charge has no value for its levels. A defect that is positive at mid-gap acts as a donor, and one that is negative as an acceptor, while a neutral one may still be a deep trap. There two charges are given where a level lies within 0.1 eV, and a neutral defect's spread carrier counts as given up. The screening length is 2π times the in-plane polarisability. One-electron levels are Kohn–Sham eigenvalues above that method's valence band, aligned by the far atoms with no charge correction. They're among the ten bands on either side of the last filled one, less those that spread over the cell. Without spin or spin–orbit coupling each holds two electrons. HSE06's solid reservoirs have r²SCAN+rVV10's cells, which are scaled to its own minimum unless they hold layers, chains or molecules. In a limit that is rich in one of the host's elements, the monolayer sets the other's, and no further compound is considered. A method in which the monolayer is unstable against its elements has no such limits. Heights count from the bent sheet, and nearest atoms are in Å from the defect's middle, with z along the normal. Moments are Hirshfeld's. A small v is a vacancy.", "notes": ["Sb_ad(0) is counted, in r²SCAN+rVV10 and the runs that start from it, with another shape. There: One Sb lies 2.96 Å beyond the sheet's outer plane of atoms, in a hollow, with 3 Se at 3.52 Å. No covalent bond's length joins the Sb to the sheet.", "At the charge +2, HSE06 didn't hold a further hole at the defect.", "At the charge -2, r²SCAN+rVV10 didn't hold a further electron at the defect."], "host_values": {"lattice_constants_Å": {"HSE06": [3.281], "r²SCAN+rVV10": [3.304], "rev-vdW-DF2": [3.304]}, "bonds_in_HSE06_Å": {"Mo–Se": [2.51]}, "band_gap_eV": {"HSE06": 1.98, "screened hybrid": 2.44, "r²SCAN+rVV10": 1.57, "rev-vdW-DF2": 1.49, "r²SCAN+rVV10 with spin–orbit coupling": 1.46, "G₀W₀ from r²SCAN, on HSE06's structure": 2.18}, "valence_band_from_the_vacuum_eV": {"HSE06": -5.72, "screened hybrid": -5.99, "r²SCAN+rVV10": -5.58, "rev-vdW-DF2": -5.53, "r²SCAN+rVV10 with spin–orbit coupling": -5.48}, "static_screening_length_in_r²SCAN+rVV10_Å": 49.5, "carriers_trapped_by_the_perfect_sheet": {"about": "In the same cells and methods, the sheet with no defect was searched for a pair of holes or of electrons that traps itself, from joined atoms and broken bonds, and in HSE06 for a single carrier, from a few distortions. A positive depth means that they are lower trapped than in the band, and a negative one that the state is metastable. No barrier to trapping was calculated, and none of this was checked against a measurement.", "states": [{"carriers": "an electron", "structure_in_HSE06": "No bond is made or broken. The largest moment is 0.53 μB, on Mo.", "transition": "(0/-1)", "below_the_conduction_band_eV": {"HSE06": -0.29, "screened hybrid": -0.07}}]}, "formation_energy_eV_per_formula_unit": {"HSE06": -2.31, "r²SCAN+rVV10": -2.05, "rev-vdW-DF2": -1.85}}, "formation_energy_when_neutral_eV": {"caution": "Some of these results are doubtful; see the notes after them.", "from solid Sb (R-3m)": {"HSE06": 2.45, "r²SCAN+rVV10": 2.51, "rev-vdW-DF2": 2.56}, "notes_on_the_results": {"caution": ["At the charge 0, r²SCAN+rVV10 has another shape or spin than HSE06, and rev-vdW-DF2 starts from that."]}}, "energy_released_as_the_free_neutral_atom_joins_the_sheet_eV": {"HSE06": 0.05, "r²SCAN+rVV10": 0.29, "rev-vdW-DF2": 0.36}, "charge_with_the_Fermi_level_at_mid_gap": {"HSE06": "0", "screened hybrid": "0", "r²SCAN+rVV10": "0", "rev-vdW-DF2": "0"}, "charges_stable_within_the_gap": {"HSE06": [1, 0], "screened hybrid": [1, 0, -1]}, "charge_transition_levels": [{"transition": "(+1/0)", "caution": "Some of these results are doubtful; see the notes after them.", "from_the_vacuum_eV": {"HSE06": -5.26, "screened hybrid": -5.27, "r²SCAN+rVV10": -5.23, "rev-vdW-DF2": -5.25, "r²SCAN+rVV10 with spin–orbit coupling": -5.26}, "above_the_valence_band_eV": {"HSE06": 0.46, "screened hybrid": 0.72, "r²SCAN+rVV10": 0.35, "rev-vdW-DF2": 0.29, "r²SCAN+rVV10 with spin–orbit coupling": 0.22}, "below_the_conduction_band_eV": {"HSE06": 1.52, "screened hybrid": 1.72, "r²SCAN+rVV10": 1.22, "rev-vdW-DF2": 1.21, "r²SCAN+rVV10 with spin–orbit coupling": 1.24}, "notes_on_the_results": {"caution": ["At the charge 0, r²SCAN+rVV10 has another shape or spin than HSE06, and rev-vdW-DF2 starts from that."]}}, {"transition": "(0/-1)", "caution": "Some of these results are doubtful; see the notes after them.", "from_the_vacuum_eV": {"HSE06": -3.6, "screened hybrid": -3.71, "r²SCAN+rVV10": -3.87, "rev-vdW-DF2": -4.21, "r²SCAN+rVV10 with spin–orbit coupling": -3.87}, "above_the_valence_band_eV": {"HSE06": 2.12, "screened hybrid": 2.28, "r²SCAN+rVV10": 1.71, "rev-vdW-DF2": 1.32, "r²SCAN+rVV10 with spin–orbit coupling": 1.61}, "below_the_conduction_band_eV": {"HSE06": -0.15, "screened hybrid": 0.16, "r²SCAN+rVV10": -0.14, "rev-vdW-DF2": 0.17, "r²SCAN+rVV10 with spin–orbit coupling": -0.15}, "notes_on_the_results": {"caution": ["In HSE06 the perfect sheet's own level for trapped electrons is deeper than this one or within 0.2 eV of it, so in this step the defect holds them little better, if at all. At the charge 0, r²SCAN+rVV10 has another shape or spin than HSE06, and rev-vdW-DF2 starts from that."]}}], "agreement_of_the_methods": "HSE06, r²SCAN+rVV10 and rev-vdW-DF2 agree on the sign of the formation energy from the elements, and span 0.11 eV, or 4% of the largest. HSE06, screened hybrid, r²SCAN+rVV10 and rev-vdW-DF2 agree on its charge at mid-gap. From the vacuum, the 4 functionals' (+1/0) levels span 0.04 eV, or 2% of HSE06's gap. From the vacuum, the 4 functionals' (0/-1) levels span 0.61 eV, or 31% of HSE06's gap.", "states": [{"charge": 1, "method": "HSE06", "net_spin_μB": 2, "structure": "One Sb lies 2.52 Å beyond the sheet's outer plane of atoms, in line with a site of Se along the normal, with 1 Se at 2.60 Å.", "largest_moments_μB": ["Sb 1.74"], "Bader_charges_e": ["Sb +0.54"], "one_electron_levels_in_the_gap_eV": {"HSE06": ["1.54: up, empty, 36% on Sb, 33% on Mo, 31% on Se", "1.09 (×2): down, empty, 69% on Sb, 16% on Se, 15% on Mo", "1.85: down, empty, 40% on Mo, 34% on Se, 26% on Sb"], "r²SCAN+rVV10 with spin–orbit coupling": ["0.48: empty", "0.83: empty", "1.14: empty", "1.38: empty"]}, "charge_correction_eV": 0.87, "nearest_atoms": ["Sb 0.00 0.00 4.19", "Se 0.00 0.00 1.59", "Se -3.31 0.00 1.67", "Se -1.65 2.86 1.67", "Se 1.66 2.86 1.67", "Se -1.65 -2.87 1.67", "Se 3.31 0.00 1.67", "Se 1.66 -2.87 1.67"]}, {"charge": 0, "method": "HSE06", "net_spin_μB": 3, "structure": "One Sb lies 3.40 Å beyond the sheet's outer plane of atoms, in a hollow, with 3 Se at 3.90 Å. No covalent bond's length joins the Sb to the sheet.", "largest_moments_μB": ["Sb 2.78"], "Bader_charges_e": ["Sb +0.04"], "one_electron_levels_in_the_gap_eV": {"HSE06": [], "r²SCAN+rVV10 with spin–orbit coupling": ["0.14: filled"]}, "nearest_atoms": ["Sb 0.00 0.00 5.05", "Se -1.64 0.94 1.65", "Se 1.65 0.94 1.65", "Se 0.01 -1.90 1.65", "Se -3.28 -1.90 1.65", "Se 0.01 3.79 1.65", "Se 3.29 -1.90 1.65"], "next_states_found": [{"higher_by_eV": {"HSE06": 0.19}, "net_spin_μB": 1, "structure": "One Sb lies 2.49 Å beyond the sheet's outer plane of atoms, in line with a site of Se along the normal, with 1 Se at 2.54 Å."}]}, {"charge": -1, "method": "HSE06", "net_spin_μB": 0, "structure": "One Sb lies 2.44 Å beyond the sheet's outer plane of atoms, in line with a site of Se along the normal, with 1 Se at 2.45 Å.", "Bader_charges_e": ["Sb -0.09"], "one_electron_levels_in_the_gap_eV": {"HSE06": ["1.26 (×2): filled, 59% on Sb, 21% on Mo, 20% on Se"], "r²SCAN+rVV10 with spin–orbit coupling": ["0.90 (×2): filled", "1.14 (×2): filled"]}, "charge_correction_eV": 0.83, "nearest_atoms": ["Sb 0.00 0.00 4.07", "Se 0.00 0.00 1.62", "Se -1.64 2.81 1.65", "Se 1.64 2.81 1.65", "Se -3.26 0.00 1.65", "Se 3.26 0.00 1.65", "Se -1.62 -2.83 1.65", "Se 1.62 -2.83 1.65"], "next_states_found": [{"higher_by_eV": {"HSE06": 0.13}, "net_spin_μB": 2, "structure": "One Sb lies 2.71 Å beyond the sheet's outer plane of atoms, in a hollow, with 3 Se at 3.27 Å."}]}], "lowest_neutral_shapes_of_the_search": [{"method": "r²SCAN+rVV10, roughly, in the small cell", "above_the_lowest_eV": 0.0, "net_spin_μB": 3, "structure": "One Sb lies 2.96 Å beyond the sheet's outer plane of atoms, in a hollow, with 3 Se at 3.51 (×2) and 3.53 Å. No covalent bond's length joins the Sb to the sheet."}, {"method": "r²SCAN+rVV10, roughly, in the small cell", "above_the_lowest_eV": 0.07, "net_spin_μB": 1, "structure": "One Sb lies 2.48 Å beyond the sheet's outer plane of atoms, in line with a site of Se along the normal, with 1 Se at 2.52 Å."}, {"method": "r²SCAN+rVV10, roughly, in the small cell", "above_the_lowest_eV": 0.37, "net_spin_μB": 1, "structure": "One Sb lies 2.61 Å beyond the sheet's outer plane of atoms, in a hollow, with 3 Se at 3.21 (×2) and 3.25 Å."}], "run_times": ["r²SCAN+rVV10 single point in our DFT code (48 atoms): 16 s on 4 vCPUs (AMD EPYC).", "r²SCAN+rVV10 rough relaxations of the search, up to eight in turn, in our DFT code, 20 runs (49 atoms): 70 to 16,081 s each on 4 vCPUs (AMD EPYC, Intel Xeon).", "relaxations with a learned potential, and not DFT (49 atoms): 8 s on one shared H100.", "relaxations with the learned potential PET-MAD, and not DFT (49 atoms): 62 s on 16 vCPUs (AMD EPYC).", "r²SCAN+rVV10 single point in our DFT code, 5 runs (108 to 109 atoms): 37 to 127 s each on 16 vCPUs (AMD EPYC).", "r²SCAN+rVV10 relaxation in our DFT code, 11 runs (109 atoms): 75 to 364 s each on 16 vCPUs (AMD EPYC).", "HSE06 single point in our DFT code (108 atoms): 18 s on one H200.", "HSE06 relaxation in our DFT code, 7 runs (109 atoms): 14 to 36 s each on one H200.", "HSE06 relaxation in our DFT code, 2 runs (109 atoms): 24 to 26 s each on one H100.", "HSE06 search for a lower electronic state in our DFT code, 3 runs (109 atoms): 32 to 66 s each on one H200.", "r²SCAN+rVV10 search for a lower electronic state in our DFT code, 4 runs (109 atoms): 247 to 589 s each on 16 vCPUs (AMD EPYC).", "screened hybrid single point in our DFT code (108 atoms): 23 s on one H200.", "screened hybrid single point with a search for a lower electronic state in our DFT code, 2 runs (109 atoms): 53 to 112 s each on one H200.", "rev-vdW-DF2 single point in our DFT code (108 atoms): 30 s on 16 vCPUs (AMD EPYC).", "rev-vdW-DF2 relaxation with a search for a lower electronic state in our DFT code, 3 runs (109 atoms): 75 to 214 s each on 16 vCPUs (AMD EPYC).", "r²SCAN+rVV10 spin–orbit single point in our DFT code (108 atoms): 14 s on one H200.", "r²SCAN+rVV10 spin–orbit single point with a search for a lower electronic state in our DFT code, 2 runs (109 atoms): 37 to 62 s each on one H200.", "screened hybrid single point with a search for a lower electronic state in our DFT code (109 atoms): 94 s on one H100.", "r²SCAN+rVV10 spin–orbit single point with a search for a lower electronic state in our DFT code (109 atoms): 20 s on one H100."]}